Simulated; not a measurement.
{"formula": "Lu2Si2O7", "space_group": "C2/m", "property": "point defect", "of": {"defect": "Al on Si's site"}, "method": {"name": "HSE06 supercell at one k-point, with the atoms relaxed from where r²SCAN left them after a search in PBEsol, and corrected for its size, with r²SCAN's changes of energy in a larger supercell of 132 atoms", "program": "VASP 6.6.1, with our DFT code for the band gap and the permittivities, and pydefect 0.10.1 for the correction", "known_error": "Only two deep acceptors' levels were checked, which were 0.06 and 0.13 eV deeper than measured; those tests had no larger supercell and no relaxation in the hybrid."}, "notes": ["Charges from +3 to −1 were calculated, in a supercell of 66 atoms whose images lie 9.5 Å apart. There, at one mean-value k-point, away from Γ, VASP relaxed 28 defect structures with PBEsol, and then, with r²SCAN, the best at each charge that the defect held. A relaxation stops, often at its first step in the second functional, once it is predicted to gain under 4 meV more in the first or 8 meV in the second, and that gain is counted. One that runs out of steps may have up to 50 meV left. The size correction (after Kumagai and Oba) uses a static permittivity of 7.8 to 9.3 by axis.", "This Al has no valence electron left to give once the defect's charge is −1, so at +1 the further holes are on the host's atoms, some of which may have formed a new bond. Only the nearest neighbours are listed, so longer bonds may be left out.", "The remaining notes are on the crystal's structure and ground state.", "The gap in r²SCAN is typically 20 to 30% too narrow, by our tests."], "caution": "Some of these results are doubtful; see the notes after them.", "values": {"host_band_gap_eV": 6.54, "stable_charges": null, "transition_levels": [{"charges": "+2/+1", "above_valence_band_eV": null, "below_conduction_band_eV": null}, {"charges": "+1/0", "above_valence_band_eV": null, "below_conduction_band_eV": null}, {"charges": "0/-1", "above_valence_band_eV": 1.21, "below_conduction_band_eV": 5.32}], "capture_of_a_carrier": {"charge_before": 0, "captures": "electron", "zero_phonon_line_eV": 5.32, "relaxation_energy_eV": 1.31, "mean_phonon_energy_meV": 63, "huang_rhys_factor": 20.9, "classical_barrier_to_nonradiative_capture_eV": 3.09, "emission_peak_if_radiative_eV": 4.02, "emission_width_at_300_K_eV": 0.74}}, "structure": {"cell": {"a": 6.758, "b": 8.831, "c": 4.727, "beta": 102.09}, "sites": [["Lu", "4g", 0, 0.3076, 0], ["Si", "4i", 0.22, 0, 0.4113], ["O", "2c", 0, 0, 0.5], ["O", "4i", 0.3846, 0, 0.7153], ["O", "8j", 0.2362, 0.1515, 0.2197]], "relaxed_in": "r²SCAN", "starting_structure": "a measured one from the Crystallography Open Database"}, "ground_state": {"method": "r²SCAN", "program": "our DFT code", "energy_above_hull_meV_per_atom": 0, "magnetic_order": "none"}, "notes_on_the_results": {"notes": ["VASP then relaxed the perfect cell and five of the defect's structures in HSE06, on the same lattice. The perfect cell's atoms moved by up to 0.01 Å, which gained 0.01 eV, and the defect's structures were given the same moves beforehand. The valence-band top is the perfect cell's highest level, moved by r²SCAN's step from its k-point to the true top, and the gap of 6.5 eV is HSE06's by our DFT code.", "The study in r²SCAN has these doubts. The closed shell at a charge of +1 came out unstable beside a stable open one, from whose structure it wasn't started. So a lower form or spin of it may have been missed, and its energy and levels aren't settled. The hybrid started only from its structures, so a level beside a charge of +1 isn't settled here either.", "With r²SCAN, VASP also relaxed the states that are stable or nearly so in a larger supercell, of 132 atoms whose images lie 12.6 Å apart, and corrected them likewise. That changed their energies by +0.02 eV at +2, +0.02 eV at +1, +0.01 eV at 0 and +0.02 eV at −1. HSE06 wasn't run in that cell, and its energies at those charges are given the same changes.", "As the Fermi level rises through the gap, the defect's charge seems to go from +2 to +1, then 0, then −1. (+2/+1) isn't settled, and came out 0.16 eV above the valence-band top and 6.38 eV below the conduction-band bottom. (+1/0) isn't settled, and came out 0.20 eV above the valence-band top and 6.34 eV below the conduction-band bottom. (0/−1) lies 1.21 eV above the valence-band top and 5.32 eV below the conduction-band bottom.", "Counting from the valence-band top, the study from r²SCAN's energies, in the same gap, has (+2/0) at 0.12 eV; (0/−1) at 1.35 eV. Not all of that study's levels are settled.", "At a charge of −1, it has 4 O at 1.74 Å, where Si had 4 O at 1.63 Å. At a charge of 0, with one unpaired electron and 74% of the atoms' spin on one O, it has 4 O at 1.71 to 1.81 Å, where Si had 4 O at 1.63 Å. At a charge of +1, it has 5 O at 1.68 to 2.00 Å, where Si had 4 O at 1.63 Å, and lies 0.5 Å off the site, and one O atom has moved 1.2 Å off its site. At a charge of +2, with one unpaired electron and 74% of the atoms' spin on one O, it has 5 O at 1.68 to 2.02 Å, where Si had 4 O at 1.63 Å, and lies 0.6 Å off the site, and one O atom has moved 1.2 Å off its site.", "At a charge of +3 the run of a structure that isn't among the stable ones in r²SCAN didn't finish soundly, and is left out.", "The defect's own relaxation in HSE06 gained 0.21 eV at +2, 0.03 eV at +1, 0.11 eV at 0 and 0.00 eV at −1.", "At a charge of 0 the defect can capture an electron from the conduction-band bottom, which frees 5.32 eV. The atoms then move, by 3.1 amu^½ Å in mass-weighted distance, and give 1.31 eV to phonons, so the emission peaks at 4.02 eV. Of that relaxation, 0.43 eV is the correction for the cell's size, mostly for the ions' polarisation beyond it. The motion and its forces are only those within the cell. By the forces that set off that motion, the phonons' mean energy is 63 meV, and so the Huang–Rhys factor is 21. That makes the band 0.67 eV wide at half its height in the cold, and 0.74 eV at 300 K. The two states' parabolas cross 3.1 eV up, which is the classical barrier to capture without light. Any error in HSE06's gap passes into these energies. Stiff modes rule the phonons' mean energy, so the Huang–Rhys factor is a lower bound. In our one test, HSE06 put the emission of C in GaN 0.6 eV too low.", "That near the valence-band top, and at so high a charge, (+2/+1) may not lie in the gap at all, given the error of the correction for the cell's size.", "HSE06 often makes so wide a gap too narrow, by a few tenths of an eV or, in the widest, by over 2 eV, so levels may lie further from one edge or both than is given, and one just inside the true gap may be missed."]}, "run_times": {"this_property": ["Our DFT code, r²SCAN single point (11 atoms, 75 k-points): 6 s on 4 vCPUs (Intel Xeon 6975P-C).", "Our DFT code, HSE06 single point with band energies (11 atoms, 36 k-points, bands at 4 k-points): 41 s on 16 vCPUs (AMD EPYC).", "Our DFT code, r²SCAN single point with band energies (11 atoms, 144 k-points, bands at 4 k-points): 12 s on 4 vCPUs (AMD EPYC).", "Our DFT code, r²SCAN DFPT Γ-point phonons, permittivity and Born charges with their ground state (11 atoms, 75 k-points, further k-points of its own for the field's response): 27 s on 16 vCPUs (AMD EPYC).", "pydefect, finite-size charge corrections, 36 runs: 1 to 3 s each on 4 vCPUs, summing to 81 s.", "Its runs, timed or not, include those on the perfect crystal, and the semilocal search for the defect's structures."]}}